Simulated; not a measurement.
{"formula": "CdF2", "space_group": "Fm-3m", "property": "sound speeds, the Debye temperature, and rough estimates of the thermal conductivity", "method": {"name": "Christoffel's equation for sound, starting from the crystal as relaxed in AM05", "program": "VASP 6.6.1", "run_in": "AM05", "by_quantity": ["Debye temperature, longitudinal speed of sound, transverse speed of sound: AM05, from the elastic constants"], "in_general": "The elastic constants, from strained cells in the ground state's own method, give the speeds and the Debye temperature. Cahill's model gives the conductivity of a glass, and Slack's formula a rough one for the crystal, with no scattering calculated and the anharmonicity guessed from Poisson's ratio. In our test on 51 measured crystals, with r²SCAN's elastic constants, Slack's was typically off by a factor of 2.6, either way. The ground state's own program gives the stresses. Our own scripts fit the elastic constants to them, and apply the published formulas."}, "values": {"longitudinal_sound_speed_of_a_polycrystal_in_km/s": 4.72, "shear_sound_speed_of_a_polycrystal_in_km/s": 2.15, "Debye_mean_of_the_sound_speeds_in_km/s": 2.35, "highest_sound_speed_in_any_direction_in_km/s": 5.28, "lowest_sound_speed_in_any_direction_in_km/s": 1.7, "acoustic_impedance_of_a_polycrystal_in_MRayl": 29.8, "Debye_temperature_from_the_elastic_constants_in_K": 297, "least_lattice_thermal_conductivity_at_300_K_by_Cahill's_model_in_W/(m_K)": 0.82, "lattice_thermal_conductivity_at_300_K_by_Slack's_formula_in_W/(m_K)": 2.8}, "structure": {"cell": {"a": 5.405}, "sites": [["Cd", "4a", 0, 0, 0], ["F", "8c", 0.25, 0.25, 0.25]], "relaxed_in": "AM05", "starting_structure": "a measured one from the Crystallography Open Database"}, "notes_on_the_results": {"notes": ["Sound, from the elastic constants by VASP's AM05: in a polycrystal 4.72 km/s lengthwise and 2.15 in shear, from a bulk modulus of 102 GPa, a shear modulus of 29.2 GPa and a density of 6.33 g/cm³. Its acoustic impedance is 29.8 MRayl.", "The three waves' speeds in km/s are 5.28, 1.70 and 1.70 along a. Over all directions they range from 1.70 to 5.28.", "Debye temperature: 297 K, from a mean speed of 2.35 km/s, which is over the single crystal's directions and weights the slowest waves most.", "Cahill's model gives 0.82 W/(m K) at 300 K for the conductivity that its lattice would have as a glass, which is roughly the least that it could have.", "Slack's formula gives 2.8 W/(m K) at 300 K, for 3 atoms in the primitive cell and a Grüneisen parameter of 2.30, which is only guessed from Poisson's ratio, 0.37. No scattering of phonons was calculated."]}, "run_times": {"this_calculation": ["The learned potential PET-OMat, finite-difference Hessian to precondition DFT's relaxation, 2 runs (3 atoms): 11 s each on 4 vCPUs (AMD EPYC).", "VASP, AM05 relaxation in a fixed cell for the elastic constants, 2 runs (3 atoms, 432 k-points, 2 steps): 22 to 28 s each on 16 vCPUs (AMD EPYC).", "Together these used 15 vCPU-minutes."]}}